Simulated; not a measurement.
{"formula": "K2CoSnO4", "space_group": "I-4", "property": "band gap", "method": {"name": "HSE06, without phonons or spin–orbit coupling, but for the values that name the coupling", "program": "dft", "known_error": "In our tests on 44 magnetic insulators of 3d metals, HSE06 missed the measured gap, mostly an edge of absorption, by 0.7 eV on average, and was usually too wide."}, "notes": ["The least direct gap is taken within one spin.", "That is with the moments along c, and is only an estimate, since a magnet's band edges may be other states in the two methods.", "Coordinates of k are in the reciprocal axes of the conventional cell.", "The remaining notes are on the crystal's structure and ground state.", "r²SCAN+U can choose the wrong magnetic order, or give one to a crystal that really has none."], "values": {"band_gap_eV": 2.44, "gap_type": "between opposite spins", "valence_top_at": "zone-boundary point k = (0.5, 0.5, 0.5)", "conduction_bottom_at": "Γ", "least_direct_gap_eV": 2.78, "least_direct_gap_at": "Γ", "band_gap_with_spin_orbit_eV": 2.43, "sizes_of_the_largest_moments_within_atomic_spheres_μB": {"Co": 2.52}}, "structure": {"cell": {"a": 5.931, "c": 7.477}, "sites": [["K", "2a", 0, 0, 0], ["K", "2c", 0, 0.5, 0.25], ["Co", "2b", 0, 0, 0.5], ["Sn", "2d", 0, 0.5, 0.75], ["O", "8g", 0.151, 0.2601, 0.6136]], "relaxed_in": "r²SCAN+U (U = 2.3 eV on Co)", "starting_structure": "a calculated one from the Alexandria database"}, "ground_state": {"method": "r²SCAN+U", "program": "dft", "energy_above_hull_meV_per_atom": 46, "band_gap_eV": 1.67, "band_gap_with_spin_orbit_eV": 1.66, "magnetic_order": "ferromagnetic"}, "notes_on_the_results": {"notes": ["The valence top is in the minority spin, and the conduction bottom in the other.", "The gap with spin–orbit coupling is HSE06's, less the 0.01 eV that the coupling takes from the gap in r²SCAN+U on this structure.", "The remaining notes are on the crystal's structure and ground state.", "The crystal lies 46 meV per atom above another structure of this formula, one from our own calculations in space group C2/m."]}, "run_times": {"this_property": ["HSE06 single point (8 atoms, 4×4×4 k-mesh, spin-polarised): 25 s on 16 vCPUs (Intel Xeon)."]}}